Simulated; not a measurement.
{"formula": "BaCu2Al2", "space_group": "I4/mmm", "property": "orbital make-up of the electronic states", "method": {"name": "r²SCAN, with Löwdin's projections of the states", "program": "our DFT code", "known_error": "In our tests on 61 crystals, our DFT code and VASP agreed within 0.05 eV on a centre and 1 point on a share nine times in ten, but another choice of orbitals often changes a share by 10 to 60% of itself, and typically moves a centre by 0.1 eV, or by 0.3 for an early metal's d and 0.7 for a metal's p."}, "notes": ["Our DFT code projects the states on free atoms' orbitals, made orthogonal by Löwdin's method, and our own script averages over energy, so counts and shares are approximate.", "A shell's centre is the mean energy of the middle 80% of its filled states, over all its element's atoms, and its marks are the means around their 10% and 90% points. Its count includes its share of the bonds, so a formally empty shell has one too.", "Energies are from the Fermi level, and states are counted down to −12 eV, or −17 for Ba 5p and Al 3p. A shell may have gaps between its marks, so its centre is a mean and needn't be a level. Weight in a distant band can pull a mark far out, and the centre too.", "Densities of states are of both spins, and are converged to about 5%, except beside narrow peaks and in dips. Those at the Fermi level are averaged over about 0.1 eV, so beside a steep edge they take in its tail.", "The rest of the states lies in shells that aren't named, such as most elements' outer s, or in no orbital, as between the atoms. Most metals' empty p shells aren't projected on, so their neighbours' counts and shares take in part of that weight.", "The empty d shell of Ba is projected on for the shares, and not for the counts.", "The d shell of Ba is wide enough to take in part of the neighbours' states, so its weight at the Fermi level can be too high.", "These states are calculated without spin–orbit coupling, which would split Ba 5p."], "values": {"filled_shells": {"Ba 5p": {"electrons_per_atom": 6.0, "centre_eV": -13.42, "lower_mark_eV": -13.6, "upper_mark_eV": -12.8}, "Cu 3d": {"electrons_per_atom": 9.8, "centre_eV": -3.27, "lower_mark_eV": -3.8, "upper_mark_eV": -2.7}, "Al 3p": {"electrons_per_atom": 2.6, "centre_eV": -2.78, "lower_mark_eV": -6.7, "upper_mark_eV": -0.4}}, "states_at_the_fermi_level_per_eV_per_atom": 0.49, "mean_states_per_eV_per_atom_in_ranges_from_the_fermi_level": {"−1.5 to 0 eV": 0.51, "−0.3 to 0 eV": 0.47, "0 to 0.3 eV": 0.51, "0 to 1.5 eV": 0.42}, "shares_at_the_fermi_level_percent": {"Al 3p": 49, "Ba 5d": 24, "Cu 3d": 7, "the rest": 20}, "states_at_the_fermi_level_per_eV_per_atom_of_its_element": {"Ba 5d": 0.59, "Cu 3d": 0.089, "Al 3p": 0.6}}, "structure": {"cell": {"a": 4.244, "c": 11.997}, "sites": [["Ba", "2a", 0, 0, 0], ["Cu", "4e", 0, 0, 0.3564], ["Al", "4d", 0, 0.5, 0.25]], "relaxed_in": "r²SCAN", "starting_structure": "a calculated one from the Alexandria database"}, "ground_state": {"method": "r²SCAN", "program": "our DFT code", "energy_above_hull_meV_per_atom": 111, "magnetic_order": "none"}, "notes_on_the_results": {"notes": ["Within 1.5 eV of the Fermi level the density of states, per eV and atom and averaged over about 0.1 eV, is highest (0.71) at −0.95 eV. It stays above half of that from −1.63 to +1.33 eV, which reaches beyond those 1.5 eV. Within 1.5 eV of the Fermi level it is lowest (0.25) at the upper end of that range."]}, "run_times": {"this_property": ["Our DFT code, r²SCAN single point with density of states, 2 runs (5 atoms, 9×9×9 k-mesh, 16×16×16 k-mesh for the density of states): 28 s each on 4 vCPUs (AMD EPYC).", "Of these, the runs added for the analysis of the shells (methods run: r²SCAN) used 1.9 vCPU-minutes.", "Of these, the runs added for the analysis of the Fermi level (methods run: r²SCAN) used 1.9 vCPU-minutes.", "A calculation may also rest on runs that weren't added for it."]}}